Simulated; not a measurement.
{"material": "amorphous Y₂O₃ on In₂AsP", "family": "amorphous insulators on silicon, germanium and other cubic channels", "design": {"channel": "In2AsP", "host": "Y", "guest": null, "share": 0.1, "nitrogen": 0}, "what": "one periodic stack of partly crystallised Y₂O₃ and In₂AsP(001), with two interfaces", "formula": "In48Y56As20O96P20", "method": "A stack is periodic, with two abrupt interfaces on In₂AsP(001), and has no native oxide, interlayer, hydrogen or fixed charge. Both of the channel's faces end in In. The insulator has just enough extra anions to take the electrons of the faces' cut bonds. The channel is an unstrained, ordered cell of eight atoms, and not a random alloy. The insulator was melted and quenched between the faces by the learned potential PET-MAD, with every mass set to 25 u, under restraints that keep the channel whole, its back bonds free of anions, the anions apart and the film unpolarised. Then r²SCAN relaxed it for up to about eight steps at one k-point, with the channel's inner planes held, and lined up the two sides by the potentials at their atoms. The insulator's edges are medians over 6 cells of the glass alone, which PET-MAD quenched and r²SCAN relaxed. They are from PBE0 with 1/ε∞ of exact exchange, in one snapshot of PET-MAD's zero-point and 300 K vibrations. The channel's edges are HSE06's at r²SCAN's lattice, with the valence edge raised as spin–orbit coupling raises r²SCAN's. The code is our DFT code, but for the channel's lattice and spin–orbit shift and the glass's ε∞, which are VASP's.", "check_against_measurements": {"summary": "This method failed its check, against internal photoemission from one group on 12 channels and photoemission from seven groups on silicon. Between channels, a change in the insulator's conduction edge over the channel's valence edge was 0.68 eV off (root mean square), where 0.5 was allowed and predicting no change gives 0.70. A change of insulator was 0.69 eV off for electrons, against 0.64, and 0.87 for holes, against 0.92. Without silica, both were about twice as far off as predicting no change. Against internal photoemission, the conduction edges of insulators other than silica lay 0.5 eV too low on silicon, on average, and 0.5 eV too high on germanium. Barriers for holes were 0.7 eV too high on average, and Al₂O₃'s and HfO₂'s on silicon 0.9 to 2.3 eV too high. Nine of the alloy channels weren't compared, SiGe among them. The channel's gap, which the barrier for electrons subtracts, is unchecked, as are the density, the permittivity and the bonds.", "properties": {}}, "caveats": ["The potential feels no long-range field, and it sets where the ions near the interface end up, and so the interface's dipole. Melting eight pairs again in r²SCAN moved their mean barriers by up to 0.7 eV, and the standard errors leave that out.", "A stack has a gap if r²SCAN gives it over 0.3 eV at its one k-point. The others are averaged in, and the mean is unsound if they are the majority.", "By our own rule, a cell is partly crystallised if its cations' strongest Bragg peak is over half a perfect crystal's. Glassy ones have 0.15 to 0.4 of it, and some lie between.", "The hybrid's gaps of these glasses can miss those of real films by about 2 eV either way. Silica's is 9.9 eV against a measured 8.9 (Afanas'ev and Stesmans, 2000)."], "this_stack": {"electron_barrier_ev": 2.477, "hole_barrier_ev": 2.244, "r2scan_gap_at_one_k_point_ev": 1.468}, "mean_of_all_stacks": {"electron_barrier_ev": 2.58, "hole_barrier_ev": 2.14, "percent_with_a_gap": 90.0}, "partly_crystallised": true, "strongest_bragg_peak_of_the_cations": 0.672, "mean_atom_of_the_channel_faces": {"bonds_to_insulator_anions": 2.438, "bonds_to_insulator_cations": 0.0, "bonds_along_the_face": 0.0, "share_with_under_four_bonds": 0.0}, "largest_force_left_ev_angstrom": 0.114, "quench_ps": 13.8, "structure_from_learned_potential": {"lattice_angstrom": [[12.012, 0.0, 0.0], [0.0, 12.012, 0.0], [0.0, 0.0, 33.231]], "sites_fractional": [["In", 0.9914, 0.9945, 0.4558], ["In", 0.2803, 0.2725, 0.4683], ["In", 0.0072, 0.4957, 0.4458], ["In", 0.2859, 0.764, 0.4628], ["In", 0.5306, 0.0179, 0.4488], ["In", 0.7411, 0.2694, 0.4629], ["In", 0.508, 0.4663, 0.4448], ["In", 0.7637, 0.7674, 0.4544], ["P", 0.1415, 0.3676, 0.4099], ["As", 0.3739, 0.1337, 0.4116], ["P", 0.1338, 0.875, 0.4135], ["As", 0.3858, 0.6278, 0.4097], ["P", 0.6364, 0.3597, 0.3987], ["As", 0.8738, 0.1371, 0.4129], ["P", 0.6397, 0.8794, 0.4062], ["As", 0.877, 0.6319, 0.4068], ["In", 0.009, 0.2516, 0.3637], ["In", 0.2467, 0.0035, 0.3642], ["In", 0.0114, 0.7571, 0.3627], ["In", 0.2492, 0.5029, 0.363], ["In", 0.4993, 0.2445, 0.3597], ["In", 0.7561, 0.0106, 0.362], ["In", 0.5098, 0.7534, 0.3622], ["In", 0.7481, 0.5035, 0.3604], ["P", 0.125, 0.125, 0.3163], ["As", 0.375, 0.375, 0.3163], ["P", 0.125, 0.625, 0.3163], ["As", 0.375, 0.875, 0.3163], ["P", 0.625, 0.125, 0.3163], ["As", 0.875, 0.375, 0.3163], ["P", 0.625, 0.625, 0.3163], ["As", 0.875, 0.875, 0.3163], ["In", 0.004, 0.0, 0.2711], ["In", 0.246, 0.25, 0.2711], ["In", 0.004, 0.5, 0.2711], ["In", 0.246, 0.75, 0.2711], ["In", 0.504, 0.0, 0.2711], ["In", 0.746, 0.25, 0.2711], ["In", 0.504, 0.5, 0.2711], ["In", 0.746, 0.75, 0.2711], ["P", 0.125, 0.375, 0.2259], ["As", 0.375, 0.125, 0.2259], ["P", 0.125, 0.875, 0.2259], ["As", 0.375, 0.625, 0.2259], ["P", 0.625, 0.375, 0.2259], ["As", 0.875, 0.125, 0.2259], ["P", 0.625, 0.875, 0.2259], ["As", 0.875, 0.625, 0.2259], ["In", 0.004, 0.25, 0.1807], ["In", 0.246, 0.0, 0.1807], ["In", 0.004, 0.75, 0.1807], ["In", 0.246, 0.5, 0.1807], ["In", 0.504, 0.25, 0.1807], ["In", 0.746, 0.0, 0.1807], ["In", 0.504, 0.75, 0.1807], ["In", 0.746, 0.5, 0.1807], ["P", 0.125, 0.125, 0.1355], ["As", 0.375, 0.375, 0.1355], ["P", 0.125, 0.625, 0.1355], ["As", 0.375, 0.875, 0.1355], ["P", 0.625, 0.125, 0.1355], ["As", 0.875, 0.375, 0.1355], ["P", 0.625, 0.625, 0.1355], ["As", 0.875, 0.875, 0.1355], ["In", 0.0036, 0.001, 0.0895], ["In", 0.2492, 0.2487, 0.0879], ["In", 0.0077, 0.4975, 0.0918], ["In", 0.2544, 0.7443, 0.0892], ["In", 0.495, 0.0059, 0.0899], ["In", 0.7429, 0.2526, 0.0893], ["In", 0.5053, 0.4961, 0.0889], ["In", 0.7488, 0.7495, 0.0913], ["P", 0.1292, 0.3823, 0.0458], ["As", 0.375, 0.1253, 0.0383], ["P", 0.1338, 0.8789, 0.045], ["As", 0.3709, 0.6113, 0.0404], ["P", 0.6111, 0.3603, 0.0422], ["As", 0.8798, 0.1321, 0.0421], ["P", 0.6255, 0.8793, 0.0472], ["As", 0.8855, 0.6285, 0.0452], ["In", 0.0125, 0.2657, 0.9971], ["In", 0.2313, 0.011, 0.9936], ["In", 0.041, 0.7318, 0.0033], ["In", 0.235, 0.4817, 0.9856], ["In", 0.4733, 0.2377, 0.9772], ["In", 0.7165, 0.0307, 0.0047], ["In", 0.5247, 0.7343, 0.0069], ["In", 0.7551, 0.4841, 0.0112], ["Y", 0.9751, 0.2889, 0.5259], ["Y", 0.4925, 0.8001, 0.6226], ["Y", 0.7502, 0.319, 0.597], ["Y", 0.5487, 0.0058, 0.8132], ["O", 0.1992, 0.8177, 0.7529], ["Y", 0.2375, 0.521, 0.5185], ["O", 0.8573, 0.2359, 0.6449], ["Y", 0.319, 0.7272, 0.6995], ["Y", 0.7615, 0.5084, 0.5201], ["Y", 0.0348, 0.027, 0.5772], ["Y", 0.298, 0.9783, 0.7591], ["O", 0.1799, 0.1367, 0.8724], ["O", 0.3914, 0.4009, 0.486], ["O", 0.2761, 0.9215, 0.942], ["O", 0.4617, 0.8334, 0.8105], ["O", 0.6407, 0.407, 0.7357], ["O", 0.0259, 0.4541, 0.6433], ["O", 0.356, 0.6581, 0.511], ["Y", 0.0125, 0.7308, 0.8949], ["Y", 0.7527, 0.7705, 0.5757], ["O", 0.6662, 0.9251, 0.5502], ["Y", 0.3004, 0.2458, 0.7027], ["O", 0.1989, 0.5848, 0.7119], ["Y", 0.2996, 0.7358, 0.9335], ["O", 0.6772, 0.7075, 0.816], ["O", 0.6411, 0.1188, 0.4818], ["Y", 0.034, 0.2652, 0.6417], ["Y", 0.4969, 0.2761, 0.8762], ["O", 0.8854, 0.3809, 0.7236], ["O", 0.6261, 0.135, 0.9668], ["Y", 0.7602, 0.2778, 0.8298], ["Y", 0.0173, 0.8, 0.7439], ["Y", 0.8141, 0.8311, 0.8314], ["O", 0.9211, 0.6823, 0.8396], ["Y", 0.0655, 0.0304, 0.832], ["O", 0.2815, 0.0628, 0.7034], ["O", 0.6791, 0.8477, 0.6352], ["Y", 0.0214, 0.5386, 0.8096], ["O", 0.8458, 0.1245, 0.9232], ["Y", 0.2882, 0.0149, 0.6414], ["O", 0.8883, 0.4047, 0.4797], ["Y", 0.2239, 0.2505, 0.925], ["O", 0.4544, 0.08, 0.7642], ["Y", 0.2823, 0.7642, 0.8227], ["O", 0.0488, 0.8418, 0.5713], ["Y", 0.7841, 0.5134, 0.7502], ["Y", 0.5483, 0.7566, 0.8689], ["Y", 0.326, 0.9783, 0.5244], ["O", 0.6086, 0.5858, 0.8893], ["O", 0.3453, 0.1621, 0.5154], ["O", 0.4028, 0.4036, 0.6857], ["O", 0.5852, 0.339, 0.8236], ["O", 0.2794, 0.8218, 0.641], ["O", 0.8584, 0.3722, 0.9749], ["O", 0.1215, 0.2962, 0.7003], ["Y", 0.809, 0.0444, 0.7694], ["O", 0.6485, 0.4303, 0.5621], ["O", 0.9561, 0.6217, 0.7467], ["O", 0.4625, 0.667, 0.6633], ["Y", 0.5596, 0.7585, 0.7595], ["O", 0.2178, 0.5884, 0.8103], ["O", 0.3902, 0.1626, 0.9246], ["O", 0.0695, 0.2257, 0.5785], ["O", 0.6743, 0.679, 0.4973], ["O", 0.8418, 0.0249, 0.5911], ["O", 0.8367, 0.4627, 0.8102], ["Y", 0.3427, 0.0181, 0.8865], ["Y", 0.8856, 0.0376, 0.6639], ["O", 0.3446, 0.3205, 0.7673], ["Y", 0.5383, 0.521, 0.6929], ["O", 0.8925, 0.4194, 0.5663], ["O", 0.5199, 0.9497, 0.8802], ["O", 0.7967, 0.2298, 0.5272], ["O", 0.7006, 0.0749, 0.6734], ["O", 0.7739, 0.9326, 0.9573], ["Y", 0.7748, 0.7472, 0.9497], ["O", 0.3973, 0.3474, 0.5762], ["O", 0.9448, 0.9104, 0.7894], ["O", 0.4308, 0.8641, 0.7234], ["O", 0.8808, 0.6539, 0.5412], ["O", 0.869, 0.6129, 0.9184], ["O", 0.4309, 0.6153, 0.7455], ["Y", 0.78, 0.7538, 0.6763], ["O", 0.1091, 0.6034, 0.4813], ["O", 0.14, 0.6164, 0.5657], ["O", 0.6814, 0.6492, 0.7183], ["O", 0.3954, 0.849, 0.5653], ["O", 0.9587, 0.8072, 0.9547], ["O", 0.2398, 0.9421, 0.83], ["Y", 0.2908, 0.499, 0.7578], ["O", 0.3317, 0.5464, 0.9352], ["O", 0.1981, 0.8453, 0.5103], ["O", 0.9786, 0.9185, 0.8796], ["O", 0.4336, 0.8894, 0.4797], ["Y", 0.0497, 0.4805, 0.7067], ["O", 0.4852, 0.7359, 0.9455], ["O", 0.6561, 0.6162, 0.9819], ["O", 0.8979, 0.1325, 0.721], ["O", 0.0946, 0.365, 0.9499], ["Y", 0.2681, 0.2301, 0.8197], ["O", 0.0976, 0.4094, 0.7725], ["Y", 0.2202, 0.7793, 0.5791], ["O", 0.6598, 0.1896, 0.8795], ["O", 0.3238, 0.3337, 0.9736], ["O", 0.1553, 0.1285, 0.7815], ["Y", 0.7846, 0.0448, 0.523], ["O", 0.9806, 0.0819, 0.512], ["O", 0.9185, 0.1649, 0.8083], ["Y", 0.9572, 0.9969, 0.9393], ["Y", 0.9723, 0.5644, 0.5954], ["Y", 0.4822, 0.2942, 0.6359], ["Y", 0.5198, 0.5391, 0.9401], ["O", 0.8494, 0.6729, 0.626], ["Y", 0.2563, 0.2322, 0.5691], ["Y", 0.5304, 0.276, 0.7633], ["O", 0.9068, 0.8703, 0.6981], ["Y", 0.5116, 0.7535, 0.5219], ["Y", 0.7436, 0.2652, 0.6987], ["O", 0.5603, 0.3549, 0.9358], ["O", 0.588, 0.7059, 0.5774], ["Y", 0.5384, 0.0229, 0.7065], ["Y", 0.0156, 0.2419, 0.7552], ["O", 0.4788, 0.9876, 0.64], ["O", 0.1696, 0.3418, 0.5149], ["O", 0.6933, 0.1861, 0.7694], ["O", 0.1835, 0.73, 0.8814], ["O", 0.5999, 0.2022, 0.5885], ["Y", 0.6899, 0.0132, 0.9014], ["O", 0.1032, 0.1176, 0.9666], ["O", 0.8109, 0.3843, 0.8872], ["Y", 0.6462, 0.0295, 0.6104], ["O", 0.7285, 0.9949, 0.8342], ["O", 0.2266, 0.0329, 0.5768], ["O", 0.728, 0.8089, 0.8912], ["O", 0.4166, 0.1409, 0.8402], ["Y", 0.953, 0.4506, 0.9212], ["O", 0.5069, 0.2044, 0.6976], ["O", 0.6341, 0.4031, 0.4852], ["O", 0.6479, 0.3725, 0.6519], ["O", 0.3039, 0.3531, 0.8701], ["Y", 0.2513, 0.5313, 0.8738], ["Y", 0.7368, 0.2681, 0.9349], ["Y", 0.0202, 0.7476, 0.5152], ["O", 0.6509, 0.9282, 0.7565], ["Y", 0.5294, 0.315, 0.5343], ["O", 0.0531, 0.0693, 0.6416], ["O", 0.3068, 0.2041, 0.6353], ["O", 0.8841, 0.8708, 0.4866], ["Y", 0.7665, 0.5681, 0.8601], ["O", 0.1481, 0.6406, 0.9675], ["O", 0.3832, 0.6806, 0.8704], ["O", 0.0674, 0.5138, 0.8743]]}, "structure_after_r2scan": {"lattice_angstrom": [[12.012, 0.0, 0.0], [0.0, 12.012, 0.0], [0.0, 0.0, 33.231]], "sites_fractional": [["In", 0.9828, 0.9905, 0.456], ["In", 0.2661, 0.2721, 0.4671], ["In", 0.0065, 0.4968, 0.4474], ["In", 0.2414, 0.7221, 0.4644], ["In", 0.5249, 0.0138, 0.4486], ["In", 0.7254, 0.2641, 0.4627], ["In", 0.4993, 0.461, 0.443], ["In", 0.7533, 0.7655, 0.4555], ["P", 0.1366, 0.3683, 0.4091], ["As", 0.3696, 0.1319, 0.4118], ["P", 0.1271, 0.8713, 0.4138], ["As", 0.3812, 0.6268, 0.4107], ["P", 0.6322, 0.3575, 0.3981], ["As", 0.8708, 0.1376, 0.4131], ["P", 0.6354, 0.8776, 0.4055], ["As", 0.8724, 0.631, 0.4083], ["In", 0.0063, 0.2494, 0.3638], ["In", 0.2446, 0.9999, 0.3652], ["In", 0.0071, 0.7551, 0.3634], ["In", 0.249, 0.502, 0.3632], ["In", 0.4951, 0.2398, 0.3598], ["In", 0.7551, 0.0093, 0.3626], ["In", 0.5064, 0.7515, 0.3626], ["In", 0.7473, 0.5024, 0.3611], ["P", 0.125, 0.125, 0.3163], ["As", 0.375, 0.375, 0.3163], ["P", 0.125, 0.625, 0.3163], ["As", 0.375, 0.875, 0.3163], ["P", 0.625, 0.125, 0.3163], ["As", 0.875, 0.375, 0.3163], ["P", 0.625, 0.625, 0.3163], ["As", 0.875, 0.875, 0.3163], ["In", 0.004, 0.0, 0.2711], ["In", 0.246, 0.25, 0.2711], ["In", 0.004, 0.5, 0.2711], ["In", 0.246, 0.75, 0.2711], ["In", 0.504, 0.0, 0.2711], ["In", 0.746, 0.25, 0.2711], ["In", 0.504, 0.5, 0.2711], ["In", 0.746, 0.75, 0.2711], ["P", 0.125, 0.375, 0.2259], ["As", 0.375, 0.125, 0.2259], ["P", 0.125, 0.875, 0.2259], ["As", 0.375, 0.625, 0.2259], ["P", 0.625, 0.375, 0.2259], ["As", 0.875, 0.125, 0.2259], ["P", 0.625, 0.875, 0.2259], ["As", 0.875, 0.625, 0.2259], ["In", 0.004, 0.25, 0.1807], ["In", 0.246, 0.0, 0.1807], ["In", 0.004, 0.75, 0.1807], ["In", 0.246, 0.5, 0.1807], ["In", 0.504, 0.25, 0.1807], ["In", 0.746, 0.0, 0.1807], ["In", 0.504, 0.75, 0.1807], ["In", 0.746, 0.5, 0.1807], ["P", 0.125, 0.125, 0.1355], ["As", 0.375, 0.375, 0.1355], ["P", 0.125, 0.625, 0.1355], ["As", 0.375, 0.875, 0.1355], ["P", 0.625, 0.125, 0.1355], ["As", 0.875, 0.375, 0.1355], ["P", 0.625, 0.625, 0.1355], ["As", 0.875, 0.875, 0.1355], ["In", 0.0012, 0.0022, 0.0892], ["In", 0.2475, 0.2496, 0.0874], ["In", 0.0059, 0.4986, 0.0913], ["In", 0.2518, 0.7459, 0.0891], ["In", 0.4933, 0.0064, 0.0895], ["In", 0.7412, 0.2539, 0.0892], ["In", 0.5042, 0.4967, 0.0889], ["In", 0.7476, 0.7503, 0.091], ["P", 0.1241, 0.3807, 0.0446], ["As", 0.3693, 0.1224, 0.0376], ["P", 0.1291, 0.8775, 0.0446], ["As", 0.3666, 0.6104, 0.0406], ["P", 0.605, 0.3578, 0.0425], ["As", 0.8742, 0.131, 0.0414], ["P", 0.6209, 0.8774, 0.0468], ["As", 0.88, 0.6265, 0.0445], ["In", 0.0047, 0.2627, 0.9962], ["In", 0.2226, 0.0092, 0.9924], ["In", 0.0338, 0.7312, 0.0025], ["In", 0.2322, 0.4828, 0.9863], ["In", 0.4616, 0.2343, 0.9759], ["In", 0.7093, 0.0299, 0.0039], ["In", 0.5192, 0.7326, 0.006], ["In", 0.7469, 0.483, 0.011], ["Y", 0.9622, 0.2901, 0.5256], ["Y", 0.4739, 0.7992, 0.6222], ["Y", 0.7341, 0.3165, 0.5966], ["Y", 0.5348, 0.0049, 0.8127], ["O", 0.1835, 0.8172, 0.751], ["Y", 0.2452, 0.5011, 0.5301], ["O", 0.8423, 0.2385, 0.645], ["Y", 0.3045, 0.7264, 0.6998], ["Y", 0.7527, 0.5053, 0.5198], ["Y", 0.021, 0.0283, 0.5778], ["Y", 0.2824, 0.9775, 0.7579], ["O", 0.1665, 0.1334, 0.8711], ["O", 0.3833, 0.3949, 0.4838], ["O", 0.2652, 0.9193, 0.9406], ["O", 0.4499, 0.8321, 0.8099], ["O", 0.627, 0.4064, 0.7354], ["O", 0.0107, 0.4553, 0.644], ["O", 0.3428, 0.6451, 0.5118], ["Y", 0.0034, 0.7233, 0.8945], ["Y", 0.7313, 0.763, 0.5739], ["O", 0.6619, 0.9256, 0.5512], ["Y", 0.2838, 0.2454, 0.7023], ["O", 0.1866, 0.5822, 0.7123], ["Y", 0.2903, 0.7346, 0.9328], ["O", 0.6671, 0.7101, 0.8159], ["O", 0.6414, 0.1105, 0.4794], ["Y", 0.0178, 0.2675, 0.6412], ["Y", 0.4834, 0.2737, 0.8758], ["O", 0.8716, 0.38, 0.7239], ["O", 0.6159, 0.1302, 0.9652], ["Y", 0.7466, 0.2755, 0.8294], ["Y", 0.0014, 0.7983, 0.7431], ["Y", 0.8075, 0.8337, 0.8334], ["O", 0.9101, 0.681, 0.8388], ["Y", 0.0517, 0.0287, 0.8305], ["O", 0.2696, 0.0634, 0.702], ["O", 0.6621, 0.8477, 0.6339], ["Y", 0.0094, 0.5374, 0.8092], ["O", 0.8347, 0.1228, 0.9225], ["Y", 0.2775, 0.0145, 0.6401], ["O", 0.8853, 0.4118, 0.4812], ["Y", 0.2104, 0.2475, 0.924], ["O", 0.4399, 0.0789, 0.7635], ["Y", 0.2717, 0.7624, 0.8223], ["O", 0.0321, 0.842, 0.5718], ["Y", 0.7708, 0.513, 0.75], ["Y", 0.5381, 0.7561, 0.8681], ["Y", 0.3081, 0.9709, 0.5217], ["O", 0.5976, 0.5848, 0.8884], ["O", 0.3196, 0.157, 0.5135], ["O", 0.3887, 0.4028, 0.6861], ["O", 0.5709, 0.3366, 0.8232], ["O", 0.2665, 0.8213, 0.6414], ["O", 0.844, 0.3717, 0.9738], ["O", 0.1063, 0.2961, 0.6996], ["Y", 0.7933, 0.0418, 0.7687], ["O", 0.635, 0.4349, 0.5629], ["O", 0.9436, 0.6192, 0.7465], ["O", 0.4482, 0.666, 0.6636], ["Y", 0.548, 0.7586, 0.7594], ["O", 0.2057, 0.587, 0.8099], ["O", 0.3771, 0.1596, 0.9236], ["O", 0.0565, 0.2259, 0.5783], ["O", 0.6648, 0.6823, 0.5], ["O", 0.8288, 0.0371, 0.5917], ["O", 0.8243, 0.4618, 0.8097], ["Y", 0.3291, 0.0159, 0.8853], ["Y", 0.8704, 0.0393, 0.6633], ["O", 0.33, 0.3179, 0.7664], ["Y", 0.5237, 0.5223, 0.6934], ["O", 0.8772, 0.4172, 0.5673], ["O", 0.507, 0.9489, 0.8793], ["O", 0.7837, 0.2317, 0.5259], ["O", 0.6849, 0.0758, 0.6719], ["O", 0.7665, 0.9312, 0.9569], ["Y", 0.7658, 0.7458, 0.9494], ["O", 0.3558, 0.3748, 0.568], ["O", 0.9312, 0.9104, 0.7882], ["O", 0.4166, 0.8627, 0.723], ["O", 0.8683, 0.6501, 0.5413], ["O", 0.8565, 0.611, 0.9176], ["O", 0.418, 0.6142, 0.7455], ["Y", 0.7626, 0.7547, 0.6751], ["O", 0.1081, 0.6081, 0.4819], ["O", 0.1277, 0.612, 0.5684], ["O", 0.6679, 0.6485, 0.7179], ["O", 0.3756, 0.8437, 0.5649], ["O", 0.9512, 0.8047, 0.9536], ["O", 0.2272, 0.9403, 0.8281], ["Y", 0.2787, 0.4974, 0.7578], ["O", 0.3233, 0.5442, 0.9342], ["O", 0.1831, 0.8344, 0.5104], ["O", 0.9612, 0.9133, 0.8775], ["O", 0.4417, 0.901, 0.4854], ["Y", 0.0364, 0.479, 0.7072], ["O", 0.4758, 0.7341, 0.9451], ["O", 0.648, 0.6148, 0.9812], ["O", 0.8814, 0.1328, 0.7205], ["O", 0.0773, 0.3559, 0.9477], ["Y", 0.2542, 0.2279, 0.8189], ["O", 0.0844, 0.4068, 0.7724], ["Y", 0.2031, 0.7777, 0.5802], ["O", 0.6466, 0.1873, 0.8788], ["O", 0.311, 0.3305, 0.9723], ["O", 0.1409, 0.1266, 0.7803], ["Y", 0.7763, 0.0439, 0.5228], ["O", 0.9702, 0.0793, 0.5122], ["O", 0.9049, 0.163, 0.8074], ["Y", 0.9465, 0.994, 0.9378], ["Y", 0.9566, 0.5637, 0.5959], ["Y", 0.4715, 0.2901, 0.6392], ["Y", 0.5108, 0.538, 0.9393], ["O", 0.8304, 0.6717, 0.6251], ["Y", 0.2387, 0.2278, 0.5677], ["Y", 0.5166, 0.2746, 0.7631], ["O", 0.8912, 0.8686, 0.697], ["Y", 0.4911, 0.7502, 0.5206], ["Y", 0.7307, 0.2646, 0.699], ["O", 0.5481, 0.3525, 0.9354], ["O", 0.5658, 0.7054, 0.577], ["Y", 0.5236, 0.0209, 0.7058], ["Y", 1.0, 0.2404, 0.7548], ["O", 0.4649, 0.9877, 0.639], ["O", 0.1529, 0.341, 0.5136], ["O", 0.6788, 0.1847, 0.7689], ["O", 0.1743, 0.7293, 0.8807], ["O", 0.5757, 0.2076, 0.5875], ["Y", 0.6765, 0.012, 0.9014], ["O", 0.0938, 0.1123, 0.9657], ["O", 0.798, 0.3814, 0.8862], ["Y", 0.6324, 0.0278, 0.6091], ["O", 0.7147, 0.9936, 0.8329], ["O", 0.2121, 0.0292, 0.5763], ["O", 0.7151, 0.8093, 0.8916], ["O", 0.4033, 0.1395, 0.8394], ["Y", 0.939, 0.4471, 0.9204], ["O", 0.4928, 0.2038, 0.6972], ["O", 0.6217, 0.4018, 0.4857], ["O", 0.6343, 0.3698, 0.6517], ["O", 0.2893, 0.3503, 0.8692], ["Y", 0.2401, 0.5304, 0.8735], ["Y", 0.725, 0.2657, 0.9344], ["Y", 0.0056, 0.747, 0.5167], ["O", 0.6356, 0.9282, 0.7544], ["Y", 0.5104, 0.3311, 0.5356], ["O", 0.038, 0.073, 0.6417], ["O", 0.2976, 0.2057, 0.6334], ["O", 0.8751, 0.8688, 0.4865], ["Y", 0.755, 0.5685, 0.8591], ["O", 0.142, 0.6401, 0.9668], ["O", 0.3728, 0.6792, 0.8698], ["O", 0.0548, 0.5177, 0.8746]]}, "definitions": "The barrier for holes is the channel's valence edge less the insulator's, and that for electrons is the insulator's conduction edge less the channel's. By our own rule, the glass's valence edge passes over one filled level for every 20 anions, which in oxides usually puts it 0.2 to 0.7 eV under the highest, and with nitrogen can put it further. Its conduction edge passes over up to as many empty levels that are spread over fewer than ten atoms.", "run_times": ["r²SCAN and HSE06 on the channel's crystal in our DFT code (8 atoms): 118 s on 16 vCPUs (AMD EPYC).", "melt, quench and vibrations of the glass with PET-MAD, 6 runs (100 atoms): 794 to 1,457 s each on 4 vCPUs (AMD EPYC, Intel Xeon).", "r²SCAN relaxation of the glass in our DFT code, 6 runs (100 atoms): 71 to 793 s each on 16 vCPUs (AMD EPYC, Intel Xeon).", "levels of the glass in our DFT code, once with HSE06 and twice with dielectric-dependent PBE0, 6 runs (100 atoms): 268 to 374 s each on 16 vCPUs (AMD EPYC, Intel Xeon).", "melt and quench of the insulator on the channel with PET-MAD, 10 runs (240 atoms): 604 to 1,366 s each on 16 vCPUs (AMD EPYC, Intel Xeon).", "r²SCAN relaxation of the stack in our DFT code, 10 runs (240 atoms): 256 to 524 s each on 16 vCPUs (AMD EPYC, Intel Xeon)."]}